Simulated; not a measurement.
{"formula": "ScNbMn4", "space_group": "R3m", "property": "magnetocrystalline anisotropy and orbital moments", "method": {"name": "r²SCAN with spin–orbit coupling, in the projected form, by second variation, summed by tetrahedra, without the spins' canting", "program": "dft", "known_error": "On 20 ferromagnetic metals in our tests, given their measured structures and orders, it had the measured easy direction for 16 and the anisotropy constant within a factor of two for 10, but another order can reverse its sign. r²SCAN has no unique form for spins that can tilt. On 60 random magnets with small cells, in the DFT code but with smearing, older PAW data and coarser k-meshes, the spin–orbit part in its multicollinear form, which we trust less, differed from the projected form's by a median of 21%, and had the other sign for 6."}, "notes": ["The remaining notes are on the crystal's structure and ground state.", "r²SCAN can give a metal moments that are too large, or that the real one lacks, and can choose the wrong order.", "r²SCAN's large moments on Mn made several metals' volumes over 5% too large in our tests."], "caution": "The crystal's structure or ground state is in some doubt; see the notes after the results.", "structure": {"cell": {"a": 5.201, "c": 12.012}, "sites": [["Sc", "3a", 0, 0, 0], ["Nb", "3a", 0, 0, 0.251], ["Mn", "3a", 0, 0, 0.6288], ["Mn", "9b", 0.167, 0.833, 0.4628]], "relaxed_in": "r²SCAN", "starting_structure": "a calculated one from the Open Quantum Materials Database"}, "values": {"anisotropy_constant_MJ_per_m3": -1.53, "anisotropy_energy_meV_per_magnetic_atom": -0.22, "easy_plane_at_right_angles_to": "c", "direction_is_clear_of_the_k_point_error": true, "field_that_turns_it_out_of_the_plane_T": 7.2, "spin_magnetisation_T": 0.53, "orbital_moments_μB": {"spins along c": {"Sc": -0.005, "Nb": -0.018, "Mn2": 0.007, "Mn1": 0.013}, "spins along a": {"Sc": -0.006, "Nb": -0.019, "Mn2": 0.006, "Mn1": 0.009}}}, "ground_state": {"method": "r²SCAN", "program": "dft", "energy_above_hull_meV_per_atom": null, "magnetic_order": "ferrimagnetic"}, "notes_on_the_results": {"notes": ["In the calculated order, spins are opposed in all of the Mn1–Mn2 pairs at 2.50 Å and in none of the Mn2–Mn2 pairs at 2.60 Å. An element's sites are numbered as they come in the structure. The real crystal's pattern can be another.", "Spin–orbit coupling is added to the collinear state by second variation. In r²SCAN the spin moments within atomic spheres are Sc −0.34, Nb −1.14, Mn2 3.14, Mn1 −3.08 μB. The magnetic atoms are taken to be those of Mn2 and Mn1.", "The spins lie in the plane at right angles to c. Along c they cost 0.224 meV per magnetic atom more, so K = −1.53 MJ/m³, to within about 0.06 from the k-points and how they are summed.", "In meV per magnetic atom, the energy along a less that along c is made of −0.090 from spin–orbit coupling in second variation with smearing, −0.001 from removing the smearing and −0.133 from the dipolar fields between the atoms (without a sample's shape). Half the change in each element's spin–orbit energy is Sc −0.007, Nb +0.003, Mn −0.086. That splits what two elements cause together equally between them, and would add up to the first part if second order were exact.", "Orbital moments are means over a site's atoms, projected on orthogonalised (Löwdin) atomic orbitals, in second variation, and positive where parallel to the atom's spin.", "As a magnet it has no easy axis, and so no magnetic hardness.", "The dipolar part is summed over the spin density of the run without spin–orbit coupling. It leaves out each atom's field on itself, taking an atom to be all the points that lie nearest to it. With touching spheres as the atoms, it would be −0.134 meV per magnetic atom, in place of −0.133.", "In its projected form, r²SCAN sees the spin density only along the direction that is being tested, so a tilt of the spins away from that direction has no exchange field. Symmetry lets the spins cant when they lie along some of these directions. The projected form leaves out the energy of that canting, which can exceed the whole anisotropy, and reverse its sign.", "The finest k-mesh has 3,456 points. The directions' energies are summed on it by tetrahedra, which have no smearing but converge more slowly with the k-mesh. The density, the spin and orbital moments and the elements' shares have a Gaussian smearing of 0.1 eV. The PAW data and the cutoff, of 528 eV, are the defaults of the DFT code.", "The anisotropy is for 0 K, and includes the dipolar energy. We haven't tested the orbital moments against measurements. The anisotropy belongs to the distorted crystal, and can be quite different in space group F-43m, with which the relaxation began.", "The remaining notes are on the crystal's structure and ground state.", "The crystal's relaxation began in space group F-43m with 6 atoms in the primitive cell, and didn't keep that symmetry.", "Against the structure on which the magnetic orders were first compared, the lowest one's relaxation strains the crystal by up to 4.0%.", "The energy above the hull isn't given."]}, "run_times": {"this_property": ["r²SCAN single point (6 atoms, 432 k-points, spin-polarised): 17 s on 4 vCPUs (Intel Xeon).", "NumPy and SciPy, dipolar sum over the spin density: 2 s on 4 vCPUs (Intel Xeon).", "r²SCAN single point with force-theorem magnetic anisotropy, continued from the converged state (6 atoms, 432 k-points, 3,456-point k-mesh for the non-self-consistent bands, spin-polarised): 2.7 min on 4 vCPUs (Intel Xeon).", "Together these used 12 vCPU-minutes."]}}